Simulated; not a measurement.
{"property": "capture of carriers at a defect's level", "host": "Hf₀.₅Zr₀.₅O₂ in hafnia's polar orthorhombic form, with Hf and Zr in alternate (001) planes", "formula": "HfZrO4", "space_group": "Pc", "defect": "Cu on a site of Hf", "symbol": "Cu_Hf", "level": "(+1/0)", "series": ["Capture at the levels of Cu_Hf in Hf₀.₅Zr₀.₅O₂ in hafnia's polar orthorhombic form, with Hf and Zr in alternate (001) planes", "Capture at the (+1/0) level of Cu_Hf in Hf₀.₅Zr₀.₅O₂ in hafnia's polar orthorhombic form, with Hf and Zr in alternate (001) planes, alone and with a neighbouring defect", "Capture at the (+1/0) level of defects on a site of Hf in Hf₀.₅Zr₀.₅O₂ in hafnia's polar orthorhombic form, with Hf and Zr in alternate (001) planes", "Capture at the (+1/0) level of Cu on a cation's site, in several hosts"], "method": "Every value is calculated by DFT, and not measured, in our plane-wave PAW DFT code. Each is under its method's name: the screened hybrid HSE06; DD-r²SCAN, which is r²SCAN with a share of 1/ε∞ = 0.205 of unscreened exact exchange; the middle-range hybrid HISS; or plain r²SCAN, whose gap is too narrow. The cell has 144 sites, on r²SCAN's lattice, with one mean-value k-point and smooth cutoffs centred on 510 eV (HSE06 and HISS) and 540 eV (DD-r²SCAN and r²SCAN). Each charge's start came from a search of many sites, shapes and spins in r²SCAN and HSE06. HSE06 relaxed those starts. To find two states that a downhill path joins, one charge's structure is then given the other charge and relaxed. Each method relaxed both states at those spins, and followed each along the line through the minima, with closed shells kept unpolarised. Lower electronic states were searched for at both minima's structures, and not at the other points. The points take a looser SCF tolerance than the default, which moved a test's energy by under 0.2 meV. Where the carrier leaves its orbital on the defect, the difference of the two curves is extended as a straight line. Levels have Kumagai and Oba's correction (Phys. Rev. B 89, 195205), and count from that method's own band edges. The ions beyond the cell are added, as a second vibration that a point charge displaces, to the relaxation energies, Huang–Rhys factors, light, barriers and cross-sections. Cross-sections follow Alkauskas, Yan and Van de Walle (Phys. Rev. B 90, 075202), on each method's anharmonic curves. All take HSE06's electron–phonon coupling with the bands within 26 meV of the edge, uncorrected for the cell's charge, and a point charge's Sommerfeld factor at HSE06's harmonic mean mass. That analysis is by our own code. There is no spin–orbit coupling, dispersion term, vibrational entropy or narrowing of the gap by vibrations.", "lab_check": {"result": "This kind missed most of the marks that were set before it was compared with measurements. Only its levels passed. The figures are HSE06's, mostly for Si, Ge and GaN, and no gate oxide or silicon nitride was checked.", "levels": "Passed in HSE06 and DD-r²SCAN, and missed in the other two. 55 of 57 were found, and missed by 0.13 eV on average (10% of the gap), and by up to 0.67. DD-r²SCAN's missed by 0.13, HISS's by 0.18 and r²SCAN's by 0.28. Differences within a host missed by 0.14 eV, which is 90% of their mean size, though those over 0.2 eV had the right sign in 93% of pairs. The only three in oxides (Ga₂O₃ and ZnO) were all about 0.4 eV too shallow (34 to 71% of their depth). HSE06's gaps of GaN and AlN are 8% too narrow, and the other hybrids' 5 to 16% too wide. Oxides' gaps may be further off.", "relaxation_energies": "Missed. 20 were too large by 0.17 eV on average (53% of the measured mean), as an offset and not a factor, and the other hybrids' were larger still. In GaN about 0.07 eV of that comes from how the measured ones are defined. Changes within a host were good to 28%, and those over 0.1 eV had the right sign in 96% of pairs. Ten phonon energies were 37% too low, largely as they leave out the ions beyond the cell.", "light": "Missed. All 16 energies were too low, by 0.45 eV on average (17%; DD-r²SCAN's missed by 12% and HISS's by 11%) and by up to 1.3 in ZnO, though changes over 0.2 eV within a host all had the right sign. Ten widths in GaN were within 11% on average, but their order was unreliable.", "cross_sections": "Missed badly. 30 of 44 got a value. The 16 that release under three times their relaxation energy were off by a median factor of 10, and by up to 10⁵. The other 14 were off by a median factor of about 6,000, and by up to 10¹⁰ or more, nearly all too low, as were all 7 at attractive centres.", "barriers": "Missed. The cross-sections' own had a value for only 11, which missed by 0.02 eV on average, or as much as their size. Of the 16 classical barriers on the curves, 8 were under 0.1 eV, and the rest were 0.12 to 2.3 eV. So a high barrier or a small cross-section here doesn't show that the real capture is slow."}, "known_error": "A random sample, of 69 levels of 25 defects, was repeated in HSE06 in a cell about twice as large, at one k-point. In gaps over 2 eV the levels moved by 0.3% of the gap on average, the relaxation energies by 1.5% of their mean and the barriers by 5% of theirs. In narrower gaps those were 1.3%, 7% and 27%, the last mostly in a few cases. Cross-sections typically moved under twofold, but at worst by over 10⁵ (in Ge). By the later, fuller set of those repeats, about one in nine distances between the minima, and one in seven Huang–Rhys factors, moved by 10% or more. Searching 26 crossings in all coordinates changed their barriers by about 20% of their mean, and lowered 5 by over 0.1 eV. In a small cell, VASP's HSE06 repeated 172 sums of the two relaxation energies to 0.3% of their mean in the wider gaps, and to 0.5% in the narrower. In one more it ended in another electronic state, and was 55% higher. A barrier that rests on an extended curve is rough. Searching 47 defects again, with three times the random moves, found a state that was over 0.1 eV lower at 5 of their 154 stable charges (3%), all in oxides.", "definitions": "Q is the mass-weighted distance along the straight line from the higher charge's minimum (x = 0) to the lower's (x = 1). A charge's relaxation energy is its energy at the other's structure above its own minimum. Its phonon energy is from the cell's curvature along Q about that minimum, and its Huang–Rhys factor counts the phonons in its relaxation. A barrier on the curves is the least classical energy at which the two states meet, with the carrier at its band's edge. Tunnelling or a crossing off the line can make a real activation energy far lower, and a repulsive centre's field adds to it. Marcus's is (released − λ)²/4λ, for the mean relaxation energy λ, where the two are within twofold. A capture is inverted if it releases more than the final charge's relaxation energy. Light's energies are vertical ones, between the level and that band's edge. They're given where they lie in the gap and both charges keep the carrier on the defect, and don't show that it glows. A width is at half height, for a Gaussian. It takes one vibration along the line for all those in the cell, and so is narrower than they would give wherever soft and stiff ones both take part. A cross-section is for direct capture by many phonons alone, into one final structure, and is the coefficient over √(3kT/m), with the density-of-states mass. It leaves out capture through excited or hydrogen-like states, other vibrations, Auger capture and light, so a real one can be far larger. The carrier is taken to be in its band, though many oxides trap holes by themselves. A host's atom between the sites, with an empty site beside it, has sometimes just swung aside by about 1 Å, with its bonds whole. A small v is a vacancy.", "notes_with_values_in_HSE06_unless_they_name_another_method": ["In this host HSE06 traps a hole with no defect, about 0.35 eV from its band's edge. So a defect binds one only by as much as its level is deeper than that.", "Some of these results are doubtful; see the notes after them."], "band_gap_eV": {"HSE06": 5.62, "DD-r²SCAN": 6.33, "HISS": 6.49, "r²SCAN": 4.47}, "level_above_valence_band_eV": {"HSE06": 0.5, "DD-r²SCAN": 0.91, "HISS": 1.05, "r²SCAN": -0.14}, "distance_between_the_minima_u½Å": {"HSE06": 2.81, "DD-r²SCAN": 2.91, "HISS": 3.1, "r²SCAN": 2.07}, "longest_move_of_an_atom_Å": {"HSE06": 0.14, "DD-r²SCAN": 0.15, "HISS": 0.16, "r²SCAN": 0.11}, "part_of_each_relaxation_energy_from_ions_beyond_the_cell_eV": 0.29, "states": [{"charge": 1, "net_spin_μB": 4, "structure_in_HSE06": "One Cu lies 0.36 Å from a 7-fold site of Hf, with 6 O at 1.94 to 2.24 Å.", "relaxation_is_a_rough_one_from_an_extended_curve_in": "HSE06 and r²SCAN", "relaxation_energy_eV": {"HSE06": 0.92, "DD-r²SCAN": 1.02, "HISS": 1.18, "r²SCAN": 0.52}, "phonon_energy_meV": {"HSE06": 27, "DD-r²SCAN": 28, "HISS": 28, "r²SCAN": 20}, "Huang_Rhys_factor": {"HSE06": 27.0, "DD-r²SCAN": 30.0, "HISS": 36.0, "r²SCAN": 15.0}}, {"charge": 0, "net_spin_μB": 3, "structure_in_HSE06": "One Cu lies 0.35 Å from a 7-fold site of Hf, with 6 O at 1.96 to 2.16 Å.", "relaxation_energy_eV": {"HSE06": 0.94, "DD-r²SCAN": 1.02, "HISS": 1.1, "r²SCAN": 0.62}, "phonon_energy_meV": {"HSE06": 28, "DD-r²SCAN": 29, "HISS": 29, "r²SCAN": 27}, "Huang_Rhys_factor": {"HSE06": 27.0, "DD-r²SCAN": 29.0, "HISS": 32.0, "r²SCAN": 16.0}}], "electron_capture": {"reaction": "Cu_Hf(+1) + e⁻ → Cu_Hf(0)", "centre": "attractive", "energy_released_eV": {"HSE06": 5.12, "DD-r²SCAN": 5.42, "HISS": 5.45, "r²SCAN": 4.6}, "barrier_rests_on_an_extended_curve_in": "HSE06, DD-r²SCAN, HISS and r²SCAN", "barrier_on_the_curves_eV": {"HSE06": "over 2.5", "DD-r²SCAN": "over 2.5", "HISS": "over 2.5", "r²SCAN": "over 2.5"}, "Marcus's_barrier_eV": {"HSE06": "over 2.5", "DD-r²SCAN": "over 2.5", "HISS": "over 2.5", "r²SCAN": "over 2.5"}, "emitted_light_eV": {"HSE06": 4.18, "DD-r²SCAN": 4.4, "HISS": 4.34, "r²SCAN": 3.99}, "its_width_at_0_K_eV": {"HSE06": 0.46, "DD-r²SCAN": 0.47, "HISS": 0.48, "r²SCAN": 0.43}, "doubts_on_the_cross_section": "In HSE06 the capture releases over three times its relaxation energy, where one vibration gives far too little, and other routes usually take over. An attractive centre often captures much faster through its hydrogen-like states.", "direct_multiphonon_cross_section_at_300_K_cm²": {"HSE06": "under 1e-24", "DD-r²SCAN": "under 1e-24", "HISS": "under 1e-24", "r²SCAN": "under 1e-24"}, "in_HSE06": {"coupling_eV_per_u½Å": 0.011, "coupling_taken_at": "Cu_Hf(+1)", "Sommerfeld_factor_at_300_K": 9.2}}, "hole_capture": {"reaction": "Cu_Hf(0) + h⁺ → Cu_Hf(+1)", "centre": "neutral", "energy_released_eV": {"HSE06": 0.5, "DD-r²SCAN": 0.91, "HISS": 1.05, "r²SCAN": -0.14}, "barrier_rests_on_an_extended_curve_in": "HSE06 and r²SCAN", "barrier_on_the_curves_eV": {"HSE06": 0.05, "DD-r²SCAN": 0.0, "HISS": 0.0}, "Marcus's_barrier_eV": {"HSE06": 0.05, "DD-r²SCAN": 0.0, "HISS": 0.0, "r²SCAN": 0.22}, "absorbed_light_that_frees_the_carrier_eV": {"HSE06": 1.43, "DD-r²SCAN": 1.93, "HISS": 2.15, "r²SCAN": 0.48}, "direct_multiphonon_cross_section_at_300_K_cm²": {"HSE06": 3.9e-16, "DD-r²SCAN": 3e-15, "HISS": 2.8e-15, "r²SCAN": 2.5e-19}, "its_range_among_the_hybrids_in_decades": 0.9, "in_HSE06": {"coupling_eV_per_u½Å": 0.011, "coupling_taken_at": "Cu_Hf(+1)", "Sommerfeld_factor_at_300_K": 1.0, "coefficient_at_300_K_cm³_per_s": 2.9e-09, "cross_section_cm²": {"150 K": 3.5e-16, "450 K": 4.2e-16}, "its_activation_energy_near_300_K_eV": 0.01}}, "agreement_between_methods": {"the_level_lies": {"in the gap's lower half": "HSE06, DD-r²SCAN and HISS", "outside the gap": "r²SCAN"}, "the_lower_barrier_on_the_curves_is": {"the hole's": "HSE06, DD-r²SCAN, HISS and r²SCAN"}, "the_electron's_capture_is": {"inverted": "HSE06, DD-r²SCAN, HISS and r²SCAN"}, "the_hole's_capture_is": {"not inverted": "HSE06, DD-r²SCAN, HISS and r²SCAN"}, "range_of_λ_among_the_hybrids_as_percent_of_its_mean": 21}, "atoms_in_HSE06": {"orbital_that_takes_the_carrier": "By Löwdin's projections at x = 0.5 and one k-point, which can make like atoms differ, it has 63% on O5 (mostly p), 8% on O4 (mostly p) and 5% on O8 (mostly p), and 4% on the half of the atoms that is furthest from the defect.", "bonds_and_near_distances_that_change_most_Å_from_+1_to_0": ["Zr1–O5 2.324 → 2.153", "O5–Hf1 2.174 → 2.041", "O10–Zr1 2.210 → 2.341", "O11–Hf1 2.117 → 2.227", "O8–Zr2 2.388 → 2.303", "O3–Cu1 1.970 → 2.050"], "columns": "atom | place at x = 0, in Å from the defect's middle | move to x = 1, in Å | moments at x = 0 and 1, in μB | Bader charges likewise", "nearest_atoms": ["Cu1 | 0.00 0.00 0.00 | 0.06 -0.03 -0.06 | 1.05 1.05 | 1.50 1.51", "O1 | 0.34 -1.04 1.60 | 0.01 -0.01 -0.01 | 0.24 0.20 | -1.20 -1.23", "O2 | 1.10 1.28 0.98 | 0.01 0.00 0.00 | 0.20 0.18 | -1.25 -1.26", "O3 | -1.48 0.93 0.90 | 0.00 0.00 -0.01 | 0.18 0.13 | -1.25 -1.28", "O4 | -0.98 -1.51 -0.96 | -0.03 0.00 0.00 | 0.95 0.91 | -0.74 -0.77", "O5 | 1.51 -1.06 -0.94 | 0.02 0.01 -0.02 | 0.88 0.19 | -0.78 -1.25", "O6 | 0.90 1.31 -1.57 | -0.04 0.01 0.03 | 0.08 0.10 | -1.33 -1.32", "O7 | -1.90 1.07 -1.68 | -0.02 0.03 -0.02 | 0.03 0.01 | -1.32 -1.32", "Zr1 | 2.12 0.02 -2.91 | -0.04 -0.07 0.12 | 0.01 0.00 | 2.74 2.75", "Hf1 | 2.52 -2.87 -0.26 | -0.06 0.12 -0.04 | 0.01 0.01 | 2.77 2.78", "O8 | 0.86 -3.60 -1.53 | -0.03 -0.10 -0.04 | 0.07 0.01 | -1.36 -1.39", "O9 | 4.12 -1.72 -1.03 | 0.05 0.00 -0.01 | 0.04 0.01 | -1.36 -1.38", "O10 | 3.71 0.96 -4.13 | 0.01 0.00 0.01 | 0.00 0.00 | -1.38 -1.38", "O11 | 3.72 -4.12 0.95 | -0.01 0.01 -0.01 | 0.00 0.00 | -1.38 -1.39", "Zr2 | 2.13 -5.12 -2.86 | -0.01 0.01 0.02 | 0.00 0.00 | 2.74 2.74"]}, "curves_in_HSE06": {"columns": "x | Q in u½Å | the cell's energy in eV above its own minimum, of Cu_Hf(+1) | of Cu_Hf(0). Brackets mark a point that the curve leaves out, as one charge's electrons are changing their state there or before it, and a dash one that wasn't obtained.", "points": ["-1.91 | -5.37 | 2.605 | –", "-1.41 | -3.95 | 1.403 | –", "-0.93 | -2.60 | 0.602 | (2.081)", "-0.45 | -1.27 | 0.144 | 1.293", "0.00 | 0.00 | 0.000 | 0.654", "0.25 | 0.70 | 0.043 | 0.380", "0.50 | 1.40 | 0.168 | 0.174", "0.75 | 2.11 | 0.365 | 0.045", "1.00 | 2.81 | (0.582) | 0.000", "1.44 | 4.06 | (0.721) | 0.156", "1.86 | 5.23 | (1.160) | 0.621", "2.27 | 6.37 | (1.934) | 1.423", "2.67 | 7.51 | – | 2.628"]}, "host_crystal": {"primitive_cell_Å": ["0.0000 5.0511 0.0000", "-0.0077 0.0000 5.0781", "5.2654 0.0000 -0.0080"], "supercell_matrix": [[-2, 1, -1], [1, -2, -1], [-1, -2, 1]], "nearest_image_Å": 12.5, "means_over_directions_in_r²SCAN": {"optical_permittivity": 4.88, "static_permittivity": 23.6, "mean_longitudinal_optical_phonon_meV": 83}, "masses_of_one_band_and_valley_in_HSE06": {"electron": {"density_of_states": 1.8, "harmonic_mean": 1.8}, "hole": {"density_of_states": 2.5, "harmonic_mean": 1.7}}}, "notes_on_the_results": {"notes_with_values_in_HSE06_unless_they_name_another_method": ["Cu_Hf(+1) is never the lowest charge (a negative U), by at least 0.08 eV: +2 and 0 are equal at 0.57 eV from the valence band's edge.", "The search for starts, in HSE06 or r²SCAN, met a state well under its own lowest Cu_Hf(+1), at this charge or another, in which the host had rearranged further or another defect had formed. That state wasn't taken as a start.", "In the search for starts Cu_Hf(+1) had another spin within 0.1 eV, so its spin is undecided.", "The search for starts, in HSE06 or r²SCAN, met a state well under its own lowest Cu_Hf(0), at this charge or another, in which the host had rearranged further or another defect had formed. That state wasn't taken as a start.", "In the search for starts Cu_Hf(0) had another spin within 0.1 eV, so its spin is undecided.", "In HISS a second electron changes its orbital between the two states, so a real capture probably passes through an excited state.", "In r²SCAN the level lies outside the gap, so one of the two charges would give up its carrier to a band.", "With no defect, this host traps two holes in HSE06 as an O–O bond, and this level is little deeper than that, if at all. "]}, "run_times": ["HSE06 relaxation and search for lower electronic states in our DFT code, 3 runs (144 atoms): 42 to 64 s each on one H100.", "HSE06 in our DFT code: both charges' relaxations, the points of both curves, and the searches for lower electronic states (144 atoms): 396 s on one H100.", "HSE06 relaxation of the perfect supercell, and band edges in the primitive cell, in our DFT code (144 atoms): 24 s on one H200.", "HSE06 electron–phonon couplings with the band edges in our DFT code (144 atoms): 112 s on one H100.", "DD-r²SCAN in our DFT code: both charges' relaxations, the points of both curves, and the searches for lower electronic states (144 atoms): 389 s on one H100.", "DD-r²SCAN relaxation of the perfect supercell, and band edges in the primitive cell, in our DFT code (144 atoms): 24 s on one H200.", "HISS in our DFT code: both charges' relaxations, the points of both curves, and the searches for lower electronic states (144 atoms): 377 s on one H100.", "HISS relaxation of the perfect supercell, and band edges in the primitive cell, in our DFT code (144 atoms): 34 s on one H200.", "r²SCAN in our DFT code: both charges' relaxations, the points of both curves, and the searches for lower electronic states (144 atoms): 1,263 s on 32 vCPUs (Intel Xeon).", "r²SCAN relaxation of the perfect supercell, and band edges in the primitive cell, in our DFT code (144 atoms): 17 s on 32 vCPUs (AMD EPYC)."]}